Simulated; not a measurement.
{"formula": "Cu2HgMnS4", "space_group": "I-42m", "property": "Bader charges", "method": {"name": "r²SCAN, with Bader's analysis of the density", "program": "our DFT code", "known_error": "In our tests on over 100 crystals, our DFT code's and VASP's mean charges of an element differed by 0.01 e in the median, and by about 0.3 e at most, in perchlorates, where our DFT code's match a calculation with all the electrons."}, "notes": ["A Bader charge is not an oxidation state: in a salt it's usually smaller, and in an alloy it also counts how the atoms share the space.", "Our own script averages the atoms' charges, and gives any maximum of the density on a bond between two like atoms of a non-metal or metalloid to those atoms.", "Electrons between the atoms, as in an electride, count as an atom's unless the density has a maximum there.", "The values leave out spin–orbit coupling.", "The remaining notes are on the crystal's structure and ground state.", "Without a U, r²SCAN can turn an insulating sulfide or selenide with moments into a metal, as r²SCAN did GaV₄S₈ in our tests, though most such metals had no gap in HSE06 either.", "r²SCAN can give a metal moments that are too large, or that the real one lacks, and can choose the wrong order."], "values": {"mean_charges_e": {"Cu": 0.64, "Hg": 0.58, "Mn": 1.23, "S": -0.77}, "mean_basin_volumes_Å3": {"Cu": 13.2, "Hg": 23.5, "Mn": 12.5, "S": 24.0}}, "structure": {"cell": {"a": 5.426, "c": 10.763}, "sites": [["Cu", "4d", 0, 0.5, 0.25], ["Hg", "2a", 0, 0, 0], ["Mn", "2b", 0, 0, 0.5], ["S", "8i", 0.2284, 0.2284, 0.3624]], "relaxed_in": "r²SCAN", "starting_structure": "a calculated one from the Alexandria database"}, "ground_state": {"method": "r²SCAN", "program": "our DFT code", "energy_above_hull_meV_per_atom": 33, "magnetic_order": "ferrimagnetic"}, "run_times": {"this_property": ["Our DFT code, r²SCAN single point with Bader charges (8 atoms, 600 k-points, spin-polarised): 26 s on 16 vCPUs (AMD EPYC)."]}}